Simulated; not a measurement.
{"formula": "Ho2Sn2O7", "space_group": "Fd-3m", "property": "surface energy and band edges", "of": {"face": "(1 1 1)", "terminations": ["half a plane of O, with O at 0.22 Å beneath it as cut", "half a plane of O, with 3 O at 1.49 Å and HoSn3 at 2.03 Å beneath it as cut"]}, "method": {"name": "r²SCAN on a slab", "program": "our DFT code"}, "notes": ["The cut leaves half of one plane on each side, and a face that ends in a whole plane can have very different values.", "The cut breaks 15.1 Ho–O (2.24 to 2.48 Å) and 6.5 Sn–O (2.05 Å) bonds per nm², for the two new faces together.", "The slab's two sides differ, so its energy and stress are their means, and any pair of numbers is in the order of the terminations.", "The slab is bare and stoichiometric. A learned potential (PET-OMat) chose its cut.", "The values leave out spin–orbit coupling.", "The remaining notes are on the crystal's structure and ground state.", "Ho is calculated as trivalent, with its 4f electrons held in the core, so their moment and levels are left out. Its PAW file is pslibrary's, regenerated with an added f projector that was set by agreement with VASP.", "The gap in r²SCAN is usually too narrow, but the 4f levels that are left out, above all Pr's and Tb's, can really lie inside a wide gap, and make the real one narrower still.", "The ground state's values with spin–orbit coupling are our DFT code's without it, plus the changes that VASP finds in r²SCAN, since our DFT code can't add it with our PAW files that hold 4f electrons in the core."], "caution": "Some of these results are doubtful; see the notes after them.", "values": {"mean_surface_energy_J_per_m2": null, "ionisation_energy_eV": null, "electron_affinity_eV": null}, "structure": {"origin_choice": 2, "cell": {"a": 10.355}, "sites": [["Ho", "16c", 0, 0, 0], ["Sn", "16d", 0.5, 0.5, 0.5], ["O", "8a", 0.125, 0.125, 0.125], ["O", "48f", 0.4112, 0.125, 0.125]], "relaxed_in": "r²SCAN", "starting_structure": "a calculated one from the Materials Project", "slab": {"atoms": 132, "thickness_A": 17.9, "surface_cell": {"a": 7.32, "b": 12.68, "gamma": 90.0}}}, "ground_state": {"method": "r²SCAN", "program": "our DFT code", "energy_above_hull_meV_per_atom": 0, "magnetic_order_without_4f_moments": "none"}, "notes_on_the_results": {"notes": ["As cut, the slab has an electric field inside, from a polar cut or from charge that passes between its sides, and it wasn't relaxed. Another termination of this face needn't have one. Such a field tilts a slab's levels, and makes its energy depend on its thickness. So its figures are unreliable, and none is given as a value."], "on_the_method": {"known_error": "None applies, since it gives no value."}}, "run_times": {"this_property": ["The learned potential PET-OMat, first guess at the structure, which DFT may not use (22 atoms): 15 s on 4 vCPUs (AMD EPYC).", "The learned potential PET-OMat, screening and relaxations of candidate slabs, 5 runs: from 81 s (at most 128 atoms, 1 face) to 7.6 min (at most 128 atoms, 7 faces) on 16 vCPUs, summing to 17 min.", "Our DFT code, r²SCAN single point, 25 runs: from 17 s (66 atoms, 9 k-points, cell with vacuum) to 25 min (176 atoms, 32 k-points, cell with vacuum) on 16 vCPUs, summing to 2.1 h.", "Our DFT code, r²SCAN single point, 4 runs: from 12 s (22 atoms, 48 k-points) to 44 s (44 atoms, 30 k-points) on 4 vCPUs (AMD EPYC), summing to 1.9 min.", "Our DFT code, r²SCAN relaxation in a fixed cell, 8 runs (cell with vacuum): from 35 s (66 atoms, 6 k-points, 5 steps) to 13 min (176 atoms, 15 k-points, 8 steps) on 16 vCPUs (AMD EPYC), summing to 24 min.", "Our DFT code, r²SCAN single point with band energies, 2 runs (cell with vacuum): 2.1 min (110 atoms, 6 k-points, bands at 14 k-points) and 19 min (176 atoms, 32 k-points, bands at 15 k-points) on 16 vCPUs (AMD EPYC).", "Our DFT code, r²SCAN single point with band energies (22 atoms, 3×3×3 k-mesh, bands at 1 k-point): 9 s on 4 vCPUs (AMD EPYC).", "Our DFT code, HSE06 single point, 3 runs: from 18 s (22 atoms, 3×3×3 k-mesh) to 1.8 h (66 atoms, 4 k-points, cell with vacuum) on 16 vCPUs, summing to 2.7 h.", "Our DFT code, HSE06 single point (110 atoms, 9 k-points, cell with vacuum): 4.8 h on 32 vCPUs (Intel Xeon).", "Our DFT code, r²SCAN single point, 2 runs (22 atoms): 12 s (42 k-points) and 99 s (704 k-points) on 4 vCPUs.", "Together these used 246 vCPU-hours.", "These runs were for 7 cuts of its faces together."]}}